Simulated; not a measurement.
{"formula": "Ag2CrO4", "space_group": "Pnma", "property": "the gap in a hybrid made for molecules, with unscreened exchange at long range", "method": {"name": "a long-range corrected hybrid, starting from the crystal as relaxed in r²SCAN", "program": "dft", "settings": {"hybrid": "LC-wPBE"}, "run_in": "LC-ωPBE", "as_run": ["The DFT code calculated the crystal as relaxed in r²SCAN, with no atom moved, in LC-ωPBE, which has no exact exchange at short range and 100% at long range, on PBE."], "in_general": "CAM-B3LYP (Yanai et al., 2004) and LC-ωPBE (Vydrov and Scuseria, 2006) lack a crystal's screening. Spin–orbit coupling and zero-point motion are left out. Allowing for those, in our tests CAM-B3LYP's gaps were 1 to 3 eV too wide in semiconductors and main-group oxides, and LC-ωPBE's 4 to 5, reaching 5 and 7 with partly filled d shells. CAM-B3LYP was within about 1 eV in alkali halides and alkaline-earth fluorides. The DFT code gives the levels and the moments. Our own scripts find the band edges, taking levels between the k-mesh's points from a like hybrid of shorter range."}, "notes": ["The DFT code calculated the crystal as relaxed in r²SCAN, with no atom moved, in LC-ωPBE, which has no exact exchange at short range and 100% at long range, on PBE."], "values": {"band_gap_by_LC-ωPBE_in_eV": 7.58}, "structure": {"cell": {"a": 10.028, "b": 6.942, "c": 5.51}, "sites": [["Ag", "4a", 0, 0, 0], ["Ag", "4c", 0.1355, 0.25, 0.5086], ["Cr", "4c", 0.3176, 0.25, 0.0223], ["O", "4c", 0.1534, 0.25, 0.0782], ["O", "4c", 0.3496, 0.25, 0.729], ["O", "8d", 0.1152, 0.5566, 0.6482]], "relaxed_in": "r²SCAN", "starting_structure": "a measured one from the Crystallography Open Database"}, "notes_on_the_results": {"notes": ["Band gap (LC-ωPBE): 7.58 eV, indirect, from Γ to the zone-boundary point k = (0, 0.5, 0.5). The least direct gap is 7.68 eV, at a point near k = (0, 0, 0.33). r²SCAN's own gap is 1.49 eV, and its least direct gap is 1.58 eV. Here k is in the reciprocal axes of the conventional cell."]}, "run_times": {"this_calculation": ["LC-ωPBE single point (28 atoms, 54 k-points): 4.4 min on 16 vCPUs (AMD EPYC).", "The DFT code, double-range-separated hybrid single point with band energies (28 atoms, 54 k-points, bands at 7 k-points): 13 min on 16 vCPUs (AMD EPYC).", "Together these used 4.5 vCPU-hours."]}}